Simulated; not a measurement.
{"formula": "Th3PaSe4", "space_group": "I4/mmm", "property": "optical response and colour of a metal", "method": {"name": "r²SCAN+rVV10", "program": "dft", "known_error": "In our tests on 21 metals, its reflectance near 633 nm missed the measured one by 4 percentage points in the median, but by 19 to 28 in copper, TiN and AuAl₂, and in an earlier test by 38 in VN."}, "notes": ["The spectrum is that of independent particles, without local fields or spin–orbit coupling. The free electrons' damping isn't calculated, but taken as 0.1 eV. The transitions between bands are smeared by 0.1 eV, and their lifetimes, which would smooth peaks and dips, are left out.", "A reflectance is a flat surface's at normal incidence, and the colour is that of its mirror reflection in daylight. They and ε are means over polarisations. The film is free-standing and has that mean ε, and the sunlight is AM1.5G. The sphere is far smaller than the wavelength, and a value for a range is a mean over photon energy. The dip is the lowest clear local minimum from 390 to 750 nm, and its place is only rough.", "Correlation, which makes the electrons of a narrow f band heavier, is left out, so the real plasma energies are probably lower. r²SCAN+rVV10 misplaces the f levels of Pa, so the transitions from or to them are unreliable.", "The lowest plasmon is taken as the first energy at which ε₁ rises through zero with an ε₂ under 2, or under 5 if that zero is sharp. The strongest peak of energy loss can lie far higher. Over 8 eV ε₁ often grazes zero, so the plasmon can be many eV wide, and another zero could have counted. Its energy hasn't been tested against measurement.", "The remaining notes are on the crystal's structure and ground state.", "Few compounds of Pa have been made, so a missing competing phase is likelier than usual.", "DFT can miss strong correlation in the 5f bands of protactinium, so the real states at the Fermi level may be quite different."], "structure": {"cell": {"a": 5.875, "c": 11.747}, "sites": [["Th", "2a", 0, 0, 0], ["Th", "4d", 0, 0.5, 0.25], ["Pa", "2b", 0, 0, 0.5], ["Se", "4c", 0, 0.5, 0], ["Se", "4e", 0, 0, 0.2534]], "relaxed_in": "r²SCAN+rVV10", "starting_structure": "a calculated one from the Alexandria database"}, "values": {"unscreened_plasma_energy_of_free_electrons_eV": 3.55, "least_unscreened_plasma_energy_over_polarisations_eV": 3.37, "polarisation_of_plasmon_and_onset": "along c", "lowest_plasmon_eV": 13.41, "interband_onset_eV": null, "reflectance_percent": {"450 nm": 25, "550 nm": 58, "633 nm": 71, "650 nm": 72}, "permittivity_at_633_nm": {"ε1": -10, "ε2": 8.0}, "dip_in_reflectance": {"wavelength_nm": 450, "reflectance_percent": 25}, "interband_ε2": {"0.5 eV": 97, "0.75 eV": 68, "1 eV": 46, "1.25 eV": 26, "1.5 eV": 17, "2 eV": 7.1, "3 eV": 8.6, "5 eV": 6.6}, "plasmonic_quality_−ε1/ε2_at_633_nm": 1.3, "colour_CIELAB": {"L*": 80, "a*": 3, "b*": 32, "C*": 32}, "sunlight_absorbed_by_an_opaque_piece_percent": 35, "daylight_through_a_10_nm_film_percent": 53, "width_of_hyperbolic_range_eV": 0.0, "absorption_of_a_small_sphere_in_water_um2_per_um3": {"400 to 700 nm": 31, "700 to 1350 nm": 4.3}, "mean_interband_ε2_from_800_to_2500_nm": 46}, "ground_state": {"method": "r²SCAN+rVV10", "program": "dft", "energy_above_hull_meV_per_atom": 45, "magnetic_order": "none"}, "notes_on_the_results": {"notes": ["The free electrons' plasma energy is 3.55 eV (3.4 across c and 3.9 along c). The plasmon is given for light polarised along c, where the crystal conducts best. That polarisation's ε₁ first rises through zero at 2.67 eV, but with an ε₂ of 4.6 that is too damped to count as a plasmon. With such a loss a zero counts only if its width is under a fifth of its energy, and this one's width is 0.62 eV. The lowest zero that is sharp, or has little loss, is the plasmon at 13.41 eV.", "Up to 8 eV, the mean ε₂ of the transitions between bands has local peaks of 8.4 at 3.1 eV and 9.9 at 6.0 eV. For light polarised along c, the ε₂ of the transitions between bands is already over 1 at 0.3 eV, the lowest energy that is looked at, so no onset is given. A clear window, in which it stays under 1 just above the plasmon, is looked for only where the plasmon lies under 5 eV.", "Between 0.5 and 5 eV, a small sphere of it in water absorbs with its most prominent peak at 3.79 eV, where its cross-section for each volume is 70 μm² per μm³ and ε is −0.92 + 4.0i. The sphere's plasmon needs ε₁ near −3.5 and a small ε₂.", "From 3.20 eV to 3.30 eV, ε₁ is negative for one polarisation and positive for another, and that is the widest of several such stretches. But to count as hyperbolic it has to be larger in size than ε₂ in both, and no such range is 0.05 eV wide. Within that stretch it comes nearest at 3.25 eV, where ε is 0.29 + 7.9i across c and −0.28 + 8.4i along c."]}, "run_times": {"this_property": ["r²SCAN+rVV10 single point with independent-particle optics (8 atoms, 288 k-points, 144-point k-mesh for the optics, 165 bands, k·p interpolation between the k-points): 43 s on 4 vCPUs (AMD EPYC)."]}}